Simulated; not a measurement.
{"formula": "Rb4Fe2S5", "space_group": "P-1", "property": "surface energy and band edges", "of": {"face": "(0 0 1)", "termination": "S, with Rb at 0.47 Å beneath it as cut"}, "method": {"name": "r²SCAN+rVV10 on a slab, with HSE06 for the band edges that are marked so", "program": "dft", "known_error": "Magnets with a gap are untested, and on ten faces of other crystals ionisation energies were on average 0.8 eV too low in r²SCAN and 0.4 eV off in HSE06, and up to 1.7 and 1.1 too low."}, "notes": ["The slab was started in the crystal's magnetic order, and no other was tried at the face.", "The moments are sizes, for each element's outermost atoms, however deep those lie. Each is within a sphere whose radius is about 0.4 of its atom's shortest bond, so a change in that bond at the face changes the value by that alone.", "The cut breaks 16.3 Rb–S (3.28 to 3.59 Å) bonds per nm², for the two new faces together.", "The slab's atoms weren't shaken in DFT, so any distortion that orders the orbitals at the face may have been missed. In our tests with a U on six faces whose ions have a choice of orbitals, shaking lowered two surface energies, by 12 and 23%.", "The slab is bare and stoichiometric. A learned potential (PET-OMat) chose its cut and starting positions, from which r²SCAN+rVV10 relaxed it, with its middle held. A reconstruction may have been missed.", "The remaining notes are on the crystal's structure and ground state.", "Without a U, the gap in r²SCAN+rVV10 of a compound with moments on an open d shell can be several times too narrow.", "r²SCAN+rVV10 can choose the wrong magnetic order, or give one to a crystal that really has none."], "structure": {"cell": {"a": 7.27, "b": 8.558, "c": 10.34, "alpha": 77.73, "beta": 85.51, "gamma": 81}, "sites": [["Rb", "2i", 0.0492, 0.1101, 0.2538], ["Rb", "2i", 0.2188, 0.575, 0.3713], ["Rb", "2i", 0.4033, 0.7902, 0.9898], ["Rb", "2i", 0.4161, 0.8342, 0.5838], ["Fe", "2i", 0.0915, 0.4188, 0.9043], ["Fe", "2i", 0.2689, 0.2341, 0.7174], ["S", "2i", 0.0861, 0.1614, 0.9025], ["S", "2i", 0.1476, 0.1975, 0.5368], ["S", "2i", 0.2034, 0.4485, 0.0932], ["S", "2i", 0.2694, 0.5023, 0.7226], ["S", "2i", 0.4491, 0.909, 0.259]], "relaxed_in": "r²SCAN+rVV10", "starting_structure": "a calculated one from the Materials Project", "slab": {"atoms": 66, "thickness_A": 30.3, "surface_cell": {"a": 7.27, "b": 8.56, "gamma": 81.0}}}, "values": {"surface_energy_J_per_m2": 0.37, "ionisation_energy_eV": 3.81, "electron_affinity_eV": 2.51, "ionisation_energy_hse06_eV": 4.43, "electron_affinity_hse06_eV": 1.88, "gap_at_face_eV": 1.29, "tensile_surface_stress_averaged_over_directions_N_per_m": 0.3, "outer_atoms_move_out_from_slab_middle_A": {"S": -0.08}, "moment_within_spheres_of_topmost_atoms_μB": {"Fe": 3.46}, "their_moment_within_spheres_in_the_crystal_μB": {"Fe": 3.44}}, "ground_state": {"method": "r²SCAN+rVV10", "program": "dft", "energy_above_hull_meV_per_atom": 0, "magnetic_order": "antiferromagnetic"}, "run_times": {"this_property": ["The learned potential PET-OMat, first guess at the structure, which DFT may not use (22 atoms): 16 s on 4 vCPUs (AMD EPYC).", "The learned potential PET-OMat, screening and relaxations of candidate slabs, 3 runs (at most 96 atoms): from 1.8 min (1 face) to 6.0 min (13 faces) on 16 vCPUs, summing to 11 min.", "r²SCAN+rVV10 relaxation in a fixed cell, 6 runs (spin-polarised, cell with vacuum): from 66 s (44 atoms, 6 k-points, 5 steps) to 3.4 min (66 atoms, 4 k-points, 4 steps) on 16 vCPUs (Intel Xeon), summing to 15 min.", "r²SCAN+rVV10 single point, 12 runs (spin-polarised): from 26 s (22 atoms, 3×3×3 k-mesh) to 1.9 min (66 atoms, 9 k-points, cell with vacuum) on 16 vCPUs (Intel Xeon), summing to 12 min.", "r²SCAN+rVV10 single point with band energies, 4 runs (spin-polarised): from 15 s (22 atoms, 12 k-points, bands at 1 k-point) to 6.3 min (66 atoms, 6 k-points, bands at 17 k-points, cell with vacuum) on 16 vCPUs (Intel Xeon), summing to 16 min.", "HSE06 single point with band energies (22 atoms, 12 k-points, bands at 2 k-points, spin-polarised): 30 s on 32 vCPUs (AMD EPYC).", "HSE06 single point, 3 runs (44 atoms, spin-polarised, cell with vacuum): from 3.1 min (2 k-points) to 4.8 min (4 k-points) on 16 vCPUs (Intel Xeon), summing to 12 min.", "Together these used 18 vCPU-hours.", "These runs were for 3 cuts of its faces together."]}}